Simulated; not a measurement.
{"formula": "Hf3Ir2PdAl3", "space_group": "P-62m", "property": "electric field gradients and quadrupole couplings", "method": {"name": "r²SCAN", "program": "our DFT code", "known_error": "These runs use's own PAW data, which differ from the ground state's."}, "notes": ["The gradients are for atoms at rest. Vzz is the tensor's principal value of largest size. A coupling is the size of eQVzz/h, for the isotope's tabulated quadrupole moment Q (Stone, IAEA, INDC(NDS)-0833, 2021).", "Spin–orbit coupling is left out, which can move the gradients at and beside Hf and Ir. In our tests it moved some heavy elements' by next to nothing, and Bi's in Bi₂Se₃ by over half."], "caution": "Some of these results are doubtful; see the notes after them.", "structure": {"cell": {"a": 7.263, "c": 3.356}, "sites": [["Hf", "3f", 0.4033, 0, 0], ["Ir", "2d", "1/3", "2/3", 0.5], ["Pd", "1a", 0, 0, 0], ["Al", "3g", 0.7358, 0, 0.5]], "relaxed_in": "r²SCAN", "starting_structure": "a calculated one from the Open Quantum Materials Database"}, "values": {"sites": {"Hf": {"Vzz_1e21_V_per_m2": 18.7, "asymmetry": 0.03, "isotope": "177Hf", "quadrupole_coupling_size_MHz": 1524, "highest_NQR_line_MHz": 327}, "Ir": {"Vzz_1e21_V_per_m2": 45.5, "asymmetry": 0.0, "Vzz_axis": "along c", "isotope": "191Ir", "quadrupole_coupling_size_MHz": 897, "highest_NQR_line_MHz": 449}, "Pd": {"Vzz_1e21_V_per_m2": 9.07, "asymmetry": 0.0, "isotope": "105Pd", "quadrupole_coupling_size_MHz": 145, "highest_NQR_line_MHz": 43.4}, "Al": {"Vzz_1e21_V_per_m2": 1.42, "asymmetry": 0.36, "isotope": "27Al", "quadrupole_coupling_size_MHz": 5.04, "highest_NQR_line_MHz": 1.48}}}, "ground_state": {"method": "r²SCAN", "program": "our DFT code", "energy_above_hull_meV_per_atom": 0, "magnetic_order": "none"}, "notes_on_the_results": {"notes": ["By Löwdin's projections in our DFT code, Ir's d orbitals hold 7.99 electrons, and dxy + dx²−y² − (dxz + dyz)/2 − dz² is +0.03, with z along the axis of Vzz. These counts move charge from anions to cations, so they compare only between sites with like neighbours, and to about 0.03 electron. A positive imbalance makes Vzz more positive, but uneven p orbitals, which aren't counted, often outweigh it.", "The gradient at Pd is what is left of large parts that cancel. In our repeats of gradients over 0.3 × 10²¹ V/m² that passed our other checks, our DFT code's and VASP's sizes differed by over a quarter at 3 of 36 sites of Pd.", "The gradient at Ir is less sure than the known error says.", "At Hf, Pd and Al, a coarser mesh of k-points may change the gradient by up to a quarter, or by 0.04 × 10²¹ V/m² where it is small."]}, "run_times": {"this_property": ["Our DFT code, r²SCAN single point with electric field gradients (9 atoms, 3,456 k-points): 1.8 min on 4 vCPUs (Intel Xeon).", "Our DFT code, r²SCAN single point with electric field gradients on a coarser k-mesh as a check (9 atoms, 1,539 k-points): 52 s on 4 vCPUs (Intel Xeon).", "Our DFT code, r²SCAN single point (9 atoms, 735 k-points): 35 s on 4 vCPUs (AMD EPYC).", "Together these used 13 vCPU-minutes."]}}